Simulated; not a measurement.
{"formula": "CaFe3N3", "space_group": "P2_1/m", "property": "band gap and magnetic moments under pressure", "method": {"name": "r²SCAN, from cells of slightly less and more volume with the shape and atoms relaxed, at 0 K", "program": "dft", "known_error": "In our tests of r²SCAN on nine mostly stiff crystals without moments, the gap's dE/d ln V was on average 1.0 eV from the measured one and its dE/dP 7 meV per GPa, though a soft crystal's error per GPa can be many times that, and those tests say nothing of a magnet's slopes."}, "notes": ["The remaining notes are on the crystal's structure and ground state.", "r²SCAN can choose the wrong magnetic order, or give one to a crystal that really has none."], "caution": "Some of these results are doubtful; see the notes after them.", "structure": {"cell": {"a": 7.7, "b": 3.057, "c": 7.762, "beta": 116.61}, "sites": [["Ca", "2e", 0.1634, 0.25, 0.244], ["Fe", "2e", 0.1276, 0.25, 0.6421], ["Fe", "2e", 0.575, 0.25, 0.2892], ["Fe", "2e", 0.7012, 0.25, 0.0325], ["N", "2e", 0.1307, 0.25, 0.8948], ["N", "2e", 0.5824, 0.25, 0.7557], ["N", "2e", 0.8326, 0.25, 0.4967]], "relaxed_in": "r²SCAN", "starting_structure": "a guess, made by putting other elements into another crystal's structure, and relaxing or resizing it with learned potentials"}, "values": {"gap_slope_with_pressure_meV_per_GPa": -7.6, "gap_slope_with_log_volume_eV": 0.77, "least_direct_gap_slope_with_log_volume_eV": 0.64, "log_moment_slope_with_log_volume": 0.56, "hydrostatic_bulk_modulus_GPa": 101}, "ground_state": {"method": "r²SCAN", "program": "dft", "energy_above_hull_meV_per_atom": 0, "band_gap_eV": 0.3, "magnetic_order": "antiferromagnetic"}, "notes_on_the_results": {"notes": ["With 1% less and more volume (steps of 0.01 in ln V), and the shape and atoms relaxed, in the same magnetic order, the pressure changes by +1.03 and −0.99 GPa, which is a bulk modulus of 101 GPa. Each 1% of volume changes a by 0.26%, b by 0.33% and c by 0.43%, and the angles too.", "The r²SCAN gap changes by −8 meV when squeezed and by +8 meV when stretched, so dE/d ln V is 0.77 eV and dE/dP is −7.6 meV per GPa.", "The least direct gap changes by −6 meV when squeezed and by +6 meV when stretched, so its dE/d ln V is 0.64 eV and its dE/dP is −6.3 meV per GPa.", "The integral of the spin density's size, which is 1.40 μB per atom, changes by −0.57% when squeezed and by +0.55% when stretched, so d ln m/d ln V is 0.56.", "A slope of under 1 eV in the volume is within the method's error, so even its sign is unsure.", "The remaining notes are on the crystal's structure and ground state.", "In its magnetic order, a distortion strains the crystal by up to 0.5% and shifts atoms by up to 0.04 Å, which is averaged out in the structure that is given.", "Calculated moments can open a gap as narrow as this crystal's in one that is really a metal, as r²SCAN's do in TaSe₂, though a real gap may also be wider."]}, "run_times": {"this_property": ["r²SCAN relaxation in a fixed cell, 9 runs (28 atoms, 144 k-points, spin-polarised): from 53 s (2 steps) to 2.7 min (7 steps) on 16 vCPUs (AMD EPYC), summing to 17 min.", "r²SCAN single point with band energies, 3 runs (28 atoms, 144 k-points, bands at 279 k-points, spin-polarised): 77 to 97 s each on 16 vCPUs (AMD EPYC), summing to 4.5 min.", "Together these used 5.8 vCPU-hours."]}}